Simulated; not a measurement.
{"formula": "Ti0.633Zr0.367S3", "space_group": "P2_1/m", "property": "random alloy", "of": {"alloy": "Ti1-xZrxS3", "x": 0.367}, "method": {"name": "r²SCAN+rVV10 on a special quasirandom cell of 120 atoms, at 0 K and without the entropy of mixing; the gap is HSE06's without spin–orbit coupling, self-consistent on one k-point, plus what a dense mesh adds in the end members, and with degenerate band edges averaged", "program": "The DFT code, and icet 4.0 for the arrangement", "known_error": "In our tests on 150 semiconductors to which it gave 1 to 4 eV, HSE06 missed the measured gap by 0.3 eV on average, and was up to about 1 eV too narrow in ionic ones; in 15 alloys, mostly of tetrahedral semiconductors, its bowing was 0.2 eV off on average."}, "notes": ["A point with no name holds a band edge of an end member, and in the alloy may lie on a valley's slope.", "The distances are means over each shared site's 8 nearest atoms.", "The formation energy is relative to ω-Zr (lower in r²SCAN+rVV10 than its usual form), ω-Ti (lower in r²SCAN+rVV10 than its usual form) and orthorhombic S₈.", "Coordinates of k are in the reciprocal axes of the conventional cell."], "caution": "Some of these results are doubtful; see the notes after them.", "structure": {"cell": {"a": 5.053, "b": 3.494, "c": 8.917, "beta": 97.4}, "sites": [[{"Ti": 0.633, "Zr": 0.367}, "2e", 0.2155, 0.25, 0.3473], ["S", "2e", 0.028, 0.25, 0.8235], ["S", "2e", 0.6237, 0.25, 0.8265], ["S", "2e", 0.738, 0.25, 0.4486]], "relaxed_in": "r²SCAN+rVV10", "starting_structure": "one between the relaxed TiS3 and ZrS3, both begun in the structure of TiS3, which is a measured one from the Crystallography Open Database"}, "values": {"band_gap_eV": 1.39, "band_gap_with_spin_orbit_eV": 1.39, "gap_type": null, "valence_top_at": "Γ", "conduction_bottom_at": "zone-boundary point k = (0, 0, 0.5)", "least_direct_gap_eV": 1.41, "gaps_to_the_conduction_edge_at_other_points_eV": {"near k = (0.22, 0, −0.02)": 1.67, "zone-boundary point k = (0.5, 0, −0.5)": 1.72, "zone-boundary point k = (0.5, 0, 0)": 1.79}, "bowing_at_this_x_eV": 0.15, "end_members_gaps_in_this_structure_eV": {"TiS3": 1.08, "ZrS3": 1.98}, "mixing_energy_meV_per_atom": 9.0, "interaction_parameter_eV_per_shared_site": 0.155, "formation_energy_eV_per_atom": -1.254, "density_g_per_cm3": 3.4, "volume_Å3_per_atom": 19.52, "volume_above_vegards_law_percent": 0.5, "mean_nearest_neighbour_distances_Å": {"Ti–S": 2.53, "Zr–S": 2.63}}, "ground_state": {"method": "r²SCAN+rVV10", "program": "dft", "energy_above_hull_meV_per_atom": 9}, "notes_on_the_results": {"notes": ["The direct and indirect gaps are too close to tell which is the smaller.", "The structure is the supercell's average, in TiS3's symmetry, and the atoms lie up to 0.20 Å from its sites. A learned potential took the relaxation's first steps, and DFT finished it."]}, "run_times": {"this_property": ["r²SCAN+rVV10 single point, 7 runs (8 atoms): from 7 s (80 k-points, light settings) to 20 s (288 k-points) on 4 vCPUs, summing to 84 s.", "r²SCAN+rVV10 relaxation, 2 runs (8 atoms, 8 steps): 15 s (60 k-points) and 19 s (126 k-points) on 4 vCPUs.", "r²SCAN+rVV10 relaxation, 3 runs: from 6 s (8 atoms, 288 k-points, 4 steps) to 2.0 min (120 atoms, 2×2×2 k-mesh, 6 steps) on 16 vCPUs (AMD EPYC), summing to 2.3 min.", "r²SCAN+rVV10 single point with band energies, 7 runs (8 atoms): from 6 s (150 k-points, bands at 22 k-points) to 16 s (150 k-points, bands at 244 k-points) on 4 vCPUs, summing to 64 s.", "r²SCAN+rVV10 single point with band energies, 2 runs: 6 s (8 atoms, 60 k-points, bands at 125 k-points) and 42 s (120 atoms, 1 k-point, bands at 5 k-points) on 16 vCPUs (AMD EPYC).", "The learned potential PET-MAD, first guess at the structure, which DFT may not use (8 atoms): 9 s on 4 vCPUs (AMD EPYC).", "The learned potential PET-MAD, relaxations of the shaken end members, with the choice of their supercell (120 atoms): 80 s on 4 vCPUs (AMD EPYC).", "HSE06 single point with band energies, 4 runs (8 atoms, bands at 5 k-points): from 17 s (120 k-points) to 22 s (15 k-points) on 16 vCPUs (AMD EPYC), summing to 80 s.", "icet and the learned potential PET-MAD, search for a special quasirandom structure, and its relaxation to start DFT from (120 atoms): 1.8 min on 4 vCPUs (AMD EPYC).", "r²SCAN+rVV10+SOC single point with band energies, 2 runs (8 atoms, 15 k-points, bands at 5 k-points): 12 s each on 4 vCPUs (AMD EPYC).", "HSE06 single point with unfolded bands (120 atoms, 1 k-point, bands at 5 k-points): 34 min on 32 vCPUs (AMD EPYC).", "Together these used 20 vCPU-hours.", "Its runs, timed or not, include those on its pure end members."]}}